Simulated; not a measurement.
{"formula": "NbPd14In", "space_group": "P4/mmm", "property": "plasma frequency and Fermi velocity", "method": {"name": "r²SCAN", "program": "The DFT code and BoltzTraP2 26.3.1", "known_error": "In our tests on 28 metals, its plasma frequencies missed the measured ones by 13% in the median and were mostly too high, most of all in the magnets Fe and FeSn, at 1.7 and 2.6 times the measured."}, "notes": ["BoltzTraP2 interpolated the bands from 3756 irreducible k-points. The sums over the Fermi surface are at 300 K, without spin–orbit coupling. The plasma frequency is Drude's, unscreened. All electrons are taken to have one mean free path λ, which isn't calculated. Correlations that make electrons heavier are left out."], "values": {"plasma_frequency_eV": 3.76, "rms_fermi_velocity_1e5_m_per_s": 3.04, "resistivity_times_mean_free_path_1e-16_ohm_m2": 13.0, "lowest_plasma_frequency_eV": 3.44, "highest_plasma_frequency_eV": 3.91, "resistivity_times_mean_free_path_along_best_axis_1e-16_ohm_m2": 13.0, "resistivity_times_mean_free_path_along_worst_axis_1e-16_ohm_m2": 13.1}, "structure": {"cell": {"a": 5.617, "c": 7.752}, "sites": [["Nb", "1a", 0, 0, 0], ["Pd", "1b", 0, 0, 0.5], ["Pd", "1d", 0.5, 0.5, 0.5], ["Pd", "2e", 0, 0.5, 0.5], ["Pd", "2f", 0, 0.5, 0], ["Pd", "8r", 0.2458, 0.2458, 0.2469], ["In", "1c", 0.5, 0.5, 0]], "relaxed_in": "r²SCAN", "starting_structure": "a calculated one from the Alexandria database"}, "ground_state": {"method": "r²SCAN", "program": "dft", "energy_above_hull_meV_per_atom": 41, "magnetic_order": "none"}, "notes_on_the_results": {"notes": ["The plasma frequency is 3.91 eV in the ab plane and 3.44 along c, with a root mean square of 3.76. On their own k-mesh, these sums have 0.89 states per eV and atom at the Fermi level.", "The resistivity times λ is 13.0 × 10⁻¹⁶ Ω m² in the ab plane and 13.1 along c, with a harmonic mean of 13.0."]}, "run_times": {"this_property": ["r²SCAN single point with band energies, 19 runs (16 atoms, 245 k-points): from 15 s (bands at 100 k-points) to 86 s (bands at 537 k-points) on 16 vCPUs, summing to 13 min.", "BoltzTraP2, band interpolation and Boltzmann transport, 5 runs (16 atoms, 14 bands): from 3 s (40 irreducible k-points) to 19 s (1,404 irreducible k-points) on 4 vCPUs (Intel Xeon), summing to 38 s.", "BoltzTraP2, band interpolation and Boltzmann transport (16 atoms, 14 bands, 3,756 irreducible k-points): 69 s on 32 vCPUs (Intel Xeon).", "Together these used 4.2 vCPU-hours."]}}